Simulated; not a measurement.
{"subject": "Diffusion of one Ru adatom on one layer of pseudomorphic Rh on Cu(111)", "series": ["Adatoms on one layer of pseudomorphic Rh on Cu(111), in which the adatom changes", "Ru adatoms on Cu(111), with a pseudomorphic cap beneath them, in which the cap changes"], "substrate": "The cell has Cu₄₈Rh₁₆ and one adatom, in 10.08 × 10.08 Å at 60°, and is 21.7 Å high. It was cut from the fcc crystal (a = 3.564 Å in PBEsol), with close-packed rows along x, and its lowest 32 atoms are held. The added element's arrangement is a chosen model, begun on the sites that continue the metal's own stacking, and wasn't compared with others, such as mixed, clustered or misfitted ones. The clean slab was relaxed in each semilocal method, also from one random shake, which found nothing lower by over 0.02 eV. No other reconstruction was tried, whatever the real face does.", "method": {"PBEsol": "Plane-wave PAW in the DFT code, with a cutoff of 420 eV (the middle of a smooth one), 3 × 3 k-points centred on Γ, Gaussian smearing of 0.15 eV extrapolated to zero, and a dipole correction. Spin is collinear, with a free moment. Each site and saddle is converged to 0.03 eV/Å on DFT's own forces, and each saddle's DFT curvature along its path is negative or nearly zero, unless a doubt says otherwise. Forces had an SCF tolerance of 1e-6 eV an atom, which is looser than the default. Each energy had the default, and the program's search for lower electronic states. In a magnetic slab that search keeps the order of the slab's moments.", "r²SCAN+rVV10": "Converged in the same way at its own lattice constant (-0.1%), with a cutoff of 450 eV. PBEsol's points didn't give its barriers, so it had a search of its own, from those paths.", "RPBE": "Converged in the same way at its own lattice constant (+3.1%), with a cutoff of 420 eV. Its points began at PBEsol's, and it had no search of its own for other sites or paths.", "search": "The learned potential PET-MAD-S v1.6.0 and then PET-OMAD-S v1.0.0, corrected to this case's 27 PBEsol points, proposed the structures. From 6 unlike places it found 3 sites and traced 4 paths between sites, and 6 exchanges with one surface atom, of which DFT followed the lowest if it came within about 0.6 eV of the hops. Every energy here is DFT's, but which sites a saddle joins, and the stability of each point in other directions, rest on that corrected potential. An exchange that DFT didn't follow can still end far below the adatom's lowest site.", "left_out": "The energies have no zero-point or thermal part, and no spin–orbit coupling. The cell is neutral, and the surface has no defects but those named."}, "known_errors": ["No measurement on a strained, capped, alloyed or partly covered metal was compared. Against 87 measured barriers on flat faces, mostly of metals, r²SCAN+rVV10's median error is 26% (0.08 eV), more often too high than too low, which misses our mark of 20%. Between cases that share an adatom or a substrate and differ by over 0.1 eV, it has the right order in 169 of 186 pairs, with a mean error of 47% of the mean difference. The measurements have errors too, and those of different laboratories sometimes differ severalfold. On the 67 that all three have, the median errors are 25% in r²SCAN+rVV10, 26% in PBEsol and 19% in RPBE.", "Against 26 measured adsorption energies of metal atoms, nearly all on metals, r²SCAN+rVV10's median error is 26% (0.53 eV; always guessing the measured median gives 15%), and it binds too strongly in 21. That misses our mark of 10%.", "A harder search from other starts, begun on another potential, was made for 24 random cases of this sort. It changed none of 31 barriers by over 0.03 eV, and 2 more had a value in only one of the searches. Rearranged structures are only met by chance, and it met one over 0.1 eV below the usual search's lowest in 1 of those cases. In one its lowest site was 1.6 eV (20%) higher.", "In 15 random cases on flat metals, two more layers with a finer k-mesh and more vacuum changed barriers by a mean of 0.01 eV (2% of their mean size) and at most 0.03 eV, and adsorption energies by a mean of 0.04 eV (1% or less of their mean size) and at most 0.14 eV. In 1 case the larger cell gave no barrier. In one more the two cells' lowest sites were unlike structures, 2.8 eV apart.", "In 11 random cases on flat metals, a wider cell changed barriers by a mean of 0.01 eV (3% of their mean size) and at most 0.07 eV, and adsorption energies by a mean of 0.04 eV (1% of their mean size) and at most 0.11 eV. In one more the two cells' lowest sites were unlike structures, 1.1 eV apart."], "meanings": "An adsorption energy is from the clean slab and the free atom, and is negative where the atom binds. A barrier for hopping is the highest saddle on the lowest route that was found from the adatom's lowest site to a copy of it, less that site's energy. A structure counts as rearranged, and not as a site, if an atom of the slab has left its place, or if the adatom lies over 2 Å below where it would touch the slab from above (by covalent radii).", "doubts": ["Some of these results are doubtful; see the notes after them."], "energies_eV": {"barrier for hopping, in the easiest direction": {"PBEsol": 0.204, "r²SCAN+rVV10": 0.064, "RPBE": 0.197}, "adsorption energy": {"PBEsol": -5.196, "r²SCAN+rVV10": -4.23, "RPBE": -3.89}}, "agreement_between_methods": ["The barrier for hopping spans 0.140 eV among these 3 methods, or 90% of their mean size.", "The adsorption energy spans 1.306 eV among these 3 methods, or 29% of their mean size.", "They agree on the sign of each energy that more than one of them gives."], "rates_per_second": {"about": "At 25, 100, 250 and 400 °C, for crossing one copy of that saddle from the site that its barrier counts from, by transition-state theory with no tunnelling or recrossing. The prefactors haven't been checked against measurements, and an error of 0.1 eV in a barrier changes a rate 49-fold at 25 °C and 5.6-fold at 400 °C.", "hopping, in the easiest direction": {"prefactor": "6.2e12, 7.8e12, 1.1e13, 1.4e13 (assumed to be kT/h, so these rates may be tenfold off or more)", "note": "The barrier is under 3 kT from 25 °C in r²SCAN+rVV10. The motion is then no longer by separate hops, and the rate is only a scale.", "PBEsol": "2.2e9, 1.4e10, 1.2e11, 4.2e11", "r²SCAN+rVV10": "5.1e11, 1.1e12, 2.6e12, 4.7e12", "RPBE": "2.9e9, 1.7e10, 1.4e11, 4.7e11", "fastest_over_slowest": "2.3e2, 78, 22, 11"}}, "routes_in_PBEsol": {"barrier for hopping, in the easiest direction": "Routes of this height span the whole plane. On the corrected potential one of them has 4 moves, of 0.7, 0.8, 0.8 and 0.7 Å, and advances by (-2.5, 0.0) Å."}, "sites_and_saddles_in_PBEsol": {"lowest site": {"place": "an hcp hollow (above an atom of the second layer)", "nearest_neighbours_A": "3 Rh at 2.34", "height_over_the_clean_slab's_outermost_atom_A": 2.03, "most_displaced_atom_of_the_slab": "Rh, by 0.27 Å", "adatom's_Bader_charge_e": 0.21, "adatom's_Hirshfeld_moment_muB": 0.0, "change_in_the_work_function_eV": -0.84, "atoms_around_the_adatom_A": "Ru 0.00 0.00 0.00; Rh -1.33 0.77 -1.77; Rh 1.33 0.77 -1.77; Rh 0.00 -1.53 -1.77; Rh -2.51 -1.45 -2.12; Rh 2.51 -1.45 -2.12; Rh 0.00 2.90 -2.12; Cu 0.00 0.00 -4.00"}, "saddle of the hop": {"energy_over_the_lowest_site_eV": 0.204, "place": "0.3 Å from an fcc hollow (above no atom of the second layer)", "nearest_neighbours_A": "2 Rh at 2.36, 1 Rh at 2.39", "height_over_the_clean_slab's_outermost_atom_A": 1.94, "most_displaced_atom_of_the_slab": "Rh, by 0.38 Å", "adatom's_Bader_charge_e": 0.23, "adatom's_Hirshfeld_moment_muB": 1.04, "cell's_moment_muB": 1.52, "change_in_the_work_function_eV": -0.79, "adatom's_rough_share_of_the_motion_along_the_path": 0.29, "atoms_around_the_adatom_A": "Ru 0.00 0.00 0.00; Rh 1.03 -0.93 -1.91; Rh -0.29 1.36 -1.91; Rh -1.57 -0.90 -1.56; Rh 2.26 1.30 -1.76; Rh -0.28 -3.08 -1.96; Rh -2.81 1.30 -1.96; Rh 3.51 -0.88 -1.98; Rh 0.99 3.48 -1.98"}, "other site 1": {"energy_over_the_lowest_site_eV": 0.05, "place": "a bridge", "nearest_neighbours_A": "2 Rh at 2.36, 1 Rh at 2.50, 1 Rh at 2.56", "height_over_the_clean_slab's_outermost_atom_A": 1.88, "most_displaced_atom_of_the_slab": "Rh, by 0.58 Å", "adatom's_Bader_charge_e": 0.19, "adatom's_Hirshfeld_moment_muB": 0.0, "change_in_the_work_function_eV": -0.63, "atoms_around_the_adatom_A": "Ru 0.00 0.00 0.00; Rh -0.72 1.11 -1.95; Rh 0.60 -1.18 -1.95; Rh 1.82 1.05 -1.35; Rh -1.91 -1.10 -1.30; Rh 3.10 -1.12 -1.91; Rh 0.58 3.24 -1.91; Rh -0.69 -3.31 -1.89; Rh -3.21 1.05 -1.89; Cu 0.60 0.35 -4.02"}, "other site 2": {"energy_over_the_lowest_site_eV": 0.155, "place": "an fcc hollow (above no atom of the second layer)", "nearest_neighbours_A": "3 Rh at 2.35", "height_over_the_clean_slab's_outermost_atom_A": 2.0, "most_displaced_atom_of_the_slab": "Rh, by 0.22 Å", "adatom's_Bader_charge_e": 0.22, "adatom's_Hirshfeld_moment_muB": 0.49, "cell's_moment_muB": 0.64, "change_in_the_work_function_eV": -0.86, "atoms_around_the_adatom_A": "Ru 0.00 0.00 0.00; Rh 1.31 -0.76 -1.80; Rh -1.31 -0.76 -1.80; Rh 0.00 1.52 -1.80; Rh 0.00 -2.92 -2.04; Rh -2.53 1.46 -2.04; Rh 2.53 1.46 -2.04"}}, "in_the_other_searches": {"r²SCAN+rVV10": {"lowest site": {"place": "a bridge", "nearest_neighbours_A": "1 Rh at 2.46, 1 Rh at 2.47, 1 Rh at 2.55, 1 Rh at 2.60", "size_of_the_adatom's_moment_muB": 2.49}, "saddle of the easiest hop": {"place": "0.2 Å from an fcc hollow (above no atom of the second layer)", "nearest_neighbours_A": "2 Rh at 2.44, 1 Rh at 2.51", "size_of_the_adatom's_moment_muB": 2.68}}}, "clean_surface": {"work_function_eV": {"PBEsol": 5.51, "r²SCAN+rVV10": 5.47, "RPBE": 5.22}, "top_layer's_d_band_centre_from_the_Fermi_level_eV": {"PBEsol": {"Rh": -1.93}}, "largest_Hirshfeld_moment_of_an_atom_muB": {"PBEsol": 0.0, "r²SCAN+rVV10": 0.46, "RPBE": 0.0}}, "free_atom": {"moment_muB": {"PBEsol": 4.0, "r²SCAN+rVV10": 4.0, "RPBE": 4.0}}, "notes_on_the_results": {"doubts": ["The methods give the adatom unlike spins at its lowest site, with 0.0 μB in PBEsol, 2.5 μB in r²SCAN+rVV10 and 1.0 μB in RPBE.", "The clean slab is magnetic in r²SCAN+rVV10 (up to 0.46 μB on an atom), but not in PBEsol and RPBE. That magnetism may be an error of the functional, which its values then carry."]}, "run_times": ["r²SCAN+rVV10 relaxation of a bulk metal in the DFT code (1 atoms): 8 s on 8 vCPUs (AMD EPYC).", "r²SCAN+rVV10 relaxation of a clean slab (64 atoms): 806 s on 16 vCPUs (AMD EPYC).", "PBEsol relaxation of a bulk metal in the DFT code (1 atoms): 7 s on 8 vCPUs (AMD EPYC).", "PBEsol relaxation of a clean slab, 2 runs (64 atoms): 29 to 191 s each on 16 vCPUs (AMD EPYC).", "search for sites and paths on the learned potential PET-MAD-S v1.6.0 (65 atoms): 273 s on 8 vCPUs (Intel Xeon).", "PBEsol single points that steer the search in the DFT code, 8 runs (65 atoms): 82 to 280 s each on 16 vCPUs (AMD EPYC, AMD EPYC 9755, Intel Xeon).", "search for sites and paths on the learned potential PET-OMAD-S v1.0.0, corrected to the DFT points so far, 6 runs (65 atoms): 95 to 280 s each on 8 vCPUs (AMD EPYC, Intel Xeon).", "PBEsol points that settle a minimum, and its search for lower states, in the DFT code, 3 runs (65 atoms): 325 to 764 s each on 16 vCPUs (AMD EPYC, Intel Xeon).", "PBEsol points that settle a saddle, and its search for lower states, in the DFT code, 2 runs (65 atoms): 519 to 675 s each on 16 vCPUs (Intel Xeon).", "PBEsol single point of a clean slab, with the search for lower states, in the DFT code (64 atoms): 208 s on 16 vCPUs (AMD EPYC).", "PBEsol states of a free atom in the DFT code (1 atoms): 14 s on 8 vCPUs (AMD EPYC).", "r²SCAN+rVV10 single point of a clean slab, with the search for lower states, in the DFT code (64 atoms): 290 s on 16 vCPUs (AMD EPYC).", "r²SCAN+rVV10 states of a free atom in the DFT code (1 atoms): 40 s on 8 vCPUs (AMD EPYC).", "r²SCAN+rVV10 points that settle a minimum, and its search for lower states, in the DFT code, 4 runs (65 atoms): 921 to 1,934 s each on 16 vCPUs (AMD EPYC, Intel Xeon).", "r²SCAN+rVV10 points that settle a saddle, and its search for lower states, in the DFT code, 2 runs (65 atoms): 1,030 to 1,603 s each on 16 vCPUs (AMD EPYC).", "r²SCAN+rVV10 single points that steer the search in the DFT code (65 atoms): 797 s on 16 vCPUs (AMD EPYC).", "RPBE relaxation of a bulk metal in the DFT code (1 atoms): 6 s on 8 vCPUs (AMD EPYC).", "RPBE relaxation of a clean slab, 2 runs (64 atoms): 44 to 376 s each on 16 vCPUs (AMD EPYC).", "RPBE single point of a clean slab, with the search for lower states, in the DFT code (64 atoms): 504 s on 16 vCPUs (AMD EPYC).", "RPBE states of a free atom in the DFT code (1 atoms): 16 s on 8 vCPUs (AMD EPYC).", "RPBE points that settle a minimum, and its search for lower states, in the DFT code, 3 runs (65 atoms): 480 to 1,493 s each on 16 vCPUs (AMD EPYC, Intel Xeon, Intel Xeon 6975P-C).", "RPBE points that settle a saddle, and its search for lower states, in the DFT code, 2 runs (65 atoms): 534 to 2,269 s each on 16 vCPUs (AMD EPYC, Intel Xeon)."]}